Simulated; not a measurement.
{"title": "GeCl₄ leaving (*Si)GeCl₃, with a neighbour's Cl, on Si₀.₅Ge₀.₅(100)-(2×1), with one Cl on each dimer atom (after 2 HCl), at site 5", "sort": "elimination of a saturated product", "process": "chemical etching, by neutral molecules or atoms in a vacuum, with no ions, light or solvent", "equation": "(*Si)GeCl₃ + *Si–Cl → *Si–*Si + GeCl₄(g), where the two that stay were already bonded before the step", "notation": "A star marks an atom that is bound to the rest of the solid, a dot a dangling bond, and (g) one molecule or atom in the gas.", "surface": "Si₀.₅Ge₀.₅(100)-(2×1), with one Cl on each dimer atom. The surface had already been through (*Ge)(*Si)(*SiCl)GeCl + HCl(g) → (*Ge)(*Si)GeCl₂ + *SiHCl. Then came (*Ge)(*Si)GeCl₂ + HCl(g) → (*Si)GeCl₃ + *GeH. Each earlier step gave the lowest such product that a search found, whatever its barrier.", "series": [{"series": "A surface atom takes a neighbour's end group (the atom's end groups: Cl₃; the atom's bonds to the solid: 1; the earlier steps: 2 × HCl; the group that moves: Cl)", "what_changes": "the surface and its site", "here": "Si₀.₅Ge₀.₅(100)-(2×1), with one Cl on each dimer atom; site 5; (*Si)GeCl₃"}], "method": {"slab": "The slab was cut from the bulk crystal, with 7 atomic layers and an H-capped back. The lowest 2 layers and their H are held. For this record DFT relaxed all but the 32 held atoms of the slab's 84 (Ge₂₈Si₂₈H₁₈Cl₁₀), in a periodic cell of 11.07 by 11.07 Å at 90° (1.22 nm²) that is 27.5 Å high. The cell's sides and the held atoms' places were set beforehand, with our DFT code, another plane-wave PAW code.", "dft": "Plane-wave PAW DFT in VASP 6.6.1, with a cutoff of 500 eV, a 2×2 mesh of k-points shifted from Γ by 0.5 and 0.5 of a step, Gaussian smearing of 0.01 eV and a dipole correction. Each gas is one molecule in a box, at the same cutoff. The PAW datasets are VASP's Cl_h, Ge_GW, Ge_d, H_GW and Si, whose projectors are applied in real space on slabs. Of an element's two, the one with the d shell as valence is for its atoms in the bonds that the search named, those that leave, those bound to N, O or F before the step, and a gas's. Structures were converged on r²SCAN+rVV10's own forces, to 0.03 eV/Å unless a doubt says otherwise, by our optimiser, in which a learned potential only chooses the next point. Each energy is then a single point from a fresh start, with its total moment held at a whole number. Where a closed shell on a slab had orbitals that polarise easily, or a narrow gap, a start with opposed moments was tried too, and a triplet if that won, if the gap was narrow or, in r²SCAN+rVV10, if one atom had filled and empty levels close together. A molecule with a small gap was tried at other total moments. Other methods began from r²SCAN+rVV10's moments, and on a slab kept an open shell's total. The lowest state is given, and that search can miss a lower one. The values in HSE06-D3(BJ), rev-vdW-DF2 and RPBE are such single points on r²SCAN+rVV10's structures, and not those methods' own minima or saddles. RPBE has no dispersion term, so can put a state that dispersion binds, as it does a large adsorbed molecule, far too high. Short launches in RPBE start each run, seed its spins, and print the charges of r²SCAN+rVV10's orbitals, which they then hold still. Their energies and forces, of which VASP can warn, aren't used. HSE06's exact exchange is on VASP's coarser grid (PRECFOCK = Fast), which by an estimate puts about 1% of such cases off by 0.02 to 0.05 eV, or over 10% of a small value.", "search": "Paths were searched with the potential PET-MAD (PET-MAD-S 1.6, learned from r²SCAN without spin), with D3(BJ) added. From 1 choice of reacting atoms it relaxed 110 poses with the bonds half made, tried to climb from 18 of them to saddles, and drove the bonds from 26 other starts, and found 1 path. 2 of the lowest paths were then tried in DFT. The record gives the lowest, preferring those without side reactions. Each saddle has a negative curvature in DFT, and was followed down on both sides. A lower path, or another reaction altogether, may exist. Beside those counts, a second search from 39 new starts, with another learned potential, offered DFT one further path. The path that is given came from it. The lowest product was also sought by a second search, from new starts.", "clusters": "A value “on a cluster” is the slab's in HSE06-D3(BJ), plus the named method's less HSE06-D3(BJ)'s on H12Cl4Ge3Si5, which is cut from each structure around the reacting atoms, with H on its 12 cut bonds. A gas is its own cluster. Those runs are PySCF's, all-electron and scalar-relativistic (X2C), with density fitting and no counterpoise correction. The functionals are in x2c-TZVPPall with added diffuse functions, and the VV10 and rVV10 terms are evaluated on densities that were converged without them. Whatever the cluster leaves out, such as most of a molecule's binding by dispersion, stays the hybrid's. As a test of the cut, the change from r²SCAN+rVV10 to HSE06-D3(BJ) in the reaction energy differs by 0.12 eV between cluster and slab, or 7% of that value. In six steps of deposition, ωB97M-V's values on a cluster lay a mean 0.07 eV (6%) from its values on the whole slab in our DFT code, mostly binding more, and 0.19 eV (25%) for one adsorption.", "zero_point_terms": "They are harmonic, from the vibrations of 11 atoms at and around the reacting bonds, with all the others held. DFT's are from central differences of 0.03 Å, which soften the turning of an X–H, so that a free H₂'s or HF's reads up to about 200i cm⁻¹. "}, "known_errors": ["Against seven measured activation energies of eliminations from silanes, halodisilanes and germanes in the gas, r²SCAN+rVV10 with zero-point terms was off by 0.18 eV on average (8%), and missed our mark on the changes between like reactions (0.28 eV off, or about 100% of their mean size). On those molecules ωB97M-V (7%) and CCSD(T) (5%) met our marks. Taking SiF₂, SiCl₂, GeCl₂ or GeBr₂ out of a whole dimer on a perfect (100) terrace needed about twice the energy that their measured desorption temperatures imply (2.1 eV or 93% more, for an assumed prefactor of 10¹⁴ per second), which missed our mark, so a real face probably loses them by another route. These checks, and any counts of repeated searches, are from calculations in our DFT code, another code. The quickest 26 of 28 steps that were searched afresh in both codes had the same sort of outcome, though in one a search found only a part of the path. Their r²SCAN+rVV10 barriers and other energies differed by a mean 0.018 eV (under 2%), and by at most 0.05 eV but for two reaction energies (0.13 and 0.28 eV), whose searches probably found different products. The other 2 weren't compared.", "In a random 44 steps with a whole barrier, a harder search from another seed moved that by a mean 0.04 eV (3%), and lowered no highest saddle by over 0.05 eV, but in two it found only a barrier 0.3 or 0.5 eV (5 or 48%) higher. Of eight with a partial or stray path, it lowered one by 1.05 eV (75% of those barriers' mean). Of 11 with no barrier, it gave a saddle in one. ", "Energies are electronic ones, extrapolated to no smearing, with no zero-point, thermal or entropy terms and no spin–orbit coupling. They hold for this slab and coverage, and the slab's size wasn't varied for this case.", "A surface that earlier steps prepared may not be in its lowest form. ", "The earlier steps leave the group in a pit, where its neighbours' new atoms can press on it, and its leaving relieves that strain. "], "doubts": ["The alloy is one random arrangement, with each layer half Ge and every dimer Si–Ge, whereas Ge gathers at a real face.", "Some of these results are doubtful; see the notes after them."], "reacting_bonds": {"mechanism_searched": "The reacting Ge atom takes Cl from a nearby atom, and leaves. The two atoms that lose a bond are free to join.", "site_and_mechanism": "from a nearby atom", "bonds_to_form": ["Ge54–Cl75"], "bonds_to_break": ["Si51–Cl75", "Ge54–Si43"], "pairs_that_the_search_drew_together": ["Si51–Si43"]}, "outcome": "One saddle was found on the path. The step's largest rise is from the surface before the step to the products apart.", "values": [{"quantity": "barrier, for a part of the step", "definition": "The energy of the saddle less that of the surface before the step.", "eV": {"r²SCAN+rVV10": 1.55, "HSE06-D3(BJ)": 1.71, "rev-vdW-DF2": 1.22, "RPBE": 0.16, "ωB97M-V on a cluster": null}, "agreement": "The slab's 3 methods with dispersion span 0.49 eV, or 32% of r²SCAN+rVV10's value.", "zero_point_term_to_add_eV": {"r²SCAN+rVV10": -0.06}}, {"quantity": "reverse barrier, for a part of the step", "definition": "The energy of the saddle less that of the path's end.", "eV": {"r²SCAN+rVV10": 0.19, "HSE06-D3(BJ)": 0.36, "rev-vdW-DF2": 0.06, "RPBE": 0.07, "ωB97M-V on a cluster": null}, "agreement": "The slab's 3 methods with dispersion span 0.30 eV, or 158% of r²SCAN+rVV10's value.", "zero_point_term_to_add_eV": {"r²SCAN+rVV10": -0.03}}, {"quantity": "largest rise", "definition": "Each method's own largest rise from one state to a later one, between the reactants and the products, among the states that it calculated. In r²SCAN+rVV10 it's from the surface before the step to the products apart.", "eV": {"r²SCAN+rVV10": 1.69, "HSE06-D3(BJ)": 1.9, "rev-vdW-DF2": 1.46, "RPBE": 0.16, "ωB97M-V on a cluster": 1.86}, "agreement": "The slab's 3 methods with dispersion span 0.44 eV, or 26% of r²SCAN+rVV10's value.", "zero_point_term_to_add_eV": {"r²SCAN+rVV10": -0.05}}, {"quantity": "reaction energy", "definition": "The energy of the products apart less that of the surface before the step. It's negative where the step releases energy. The surface after is the lowest of 2 relaxed forms.", "eV": {"r²SCAN+rVV10": 1.69, "HSE06-D3(BJ)": 1.9, "rev-vdW-DF2": 1.46, "RPBE": -0.46, "ωB97M-V on a cluster": 1.86}, "agreement": "The slab's 3 methods with dispersion agree on the sign, and span 0.44 eV, or 26% of r²SCAN+rVV10's value. RPBE, without dispersion, has the opposite sign to r²SCAN+rVV10.", "zero_point_term_to_add_eV": {"r²SCAN+rVV10": -0.05}}, {"quantity": "reaction energy before anything leaves", "definition": "The energy of the path's end less that of the surface before the step.", "eV": {"r²SCAN+rVV10": 1.36, "HSE06-D3(BJ)": 1.36, "rev-vdW-DF2": 1.16, "RPBE": 0.09, "ωB97M-V on a cluster": 1.37}, "agreement": "The slab's 3 methods with dispersion agree on the sign, and span 0.20 eV, or 15% of r²SCAN+rVV10's value. RPBE, without dispersion, has the same sign as r²SCAN+rVV10.", "zero_point_term_to_add_eV": {"r²SCAN+rVV10": -0.03}}, {"quantity": "desorption energy of what leaves", "definition": "The energy of the products apart less that of the path's end. It includes the surface's relaxation afterwards, and no barrier to it was searched for.", "eV": {"r²SCAN+rVV10": 0.34, "HSE06-D3(BJ)": 0.54, "rev-vdW-DF2": 0.3, "RPBE": -0.55, "ωB97M-V on a cluster": 0.49}, "agreement": "The slab's 3 methods with dispersion agree on the sign, and span 0.24 eV, or 71% of r²SCAN+rVV10's value. RPBE, without dispersion, has the opposite sign to r²SCAN+rVV10.", "zero_point_term_to_add_eV": {"r²SCAN+rVV10": -0.02}}], "notes": ["Where two minima follow each other on the path, the saddle between them wasn't located. They can differ in conformation or in bonding.", "A separate search over sites and conformers found no product of this equation alone that lies more than 0.05 eV below this path's.", "No rate is given, since the barrier or the vibrations that were calculated don't support one.", "ωB97M-V on a cluster gave no energy for the saddle. A closed shell or a doublet on the cluster can't stand for the slab's spin.", "HSE06-D3(BJ)'s values, and any that build on them, are less sure for the saddle, where r²SCAN+rVV10's gap is under 0.3 eV, since exact exchange on so few k-points can open a false gap."], "states": {"about": "All of these are r²SCAN+rVV10's, unless a key names another method. An atom's number is its place in the cell, and a bonded neighbour is any atom within about 1.3 times the sum of the covalent radii, which at a saddle can be a mere contact. Energies count from the surface before the step, with any arriving gas far away. An imaginary wavenumber is from DFT's curvature along a direction that the optimiser's model gave, so its size is roughly a lower limit. An atom's moment is that within its Voronoi cell. A slab's gap and edges are those of the whole thin slab at its k-points, surface states and underside included, so they aren't the material's own. Those points omit Γ, so they can overstate even the slab's gap, and serve only to compare states. Where a molecule has no bound empty level, its LUMO is a state of its box. The dipole is the whole cell's, and is positive where its positive end is on top. Bader's charges are left out where their basins were doubtful, and on a slab with covalent bonds between like atoms, where their signs can mislead. Hirshfeld's are on another scale, and are usually several times smaller. ", "in_order": [{"state": "the surface before the step", "is": "a minimum", "energy_eV": 0.0, "lengths_Å": {"Ge54–Cl75": 3.72, "Si51–Cl75": 2.05, "Ge54–Si43": 2.45, "Si51–Si43": 2.39}, "bonded_neighbours_Å": {"Si43": "Si51 2.39, Si34 2.41, Si35 2.42, Ge54 2.45", "Si51": "Cl75 2.05, Ge44 2.36, Ge56 2.45, Si43 2.39", "Ge54": "Cl81 2.15, Cl78 2.16, Cl83 2.16, Si43 2.45", "Cl75": "Si51 2.05"}, "hirshfeld_charges_e": {"Si43": 0.03, "Si51": 0.1, "Ge54": 0.29, "Cl75": -0.06}, "gap_eV": {"r²SCAN+rVV10": 1.64, "HSE06-D3(BJ)": 2.05}, "band_edges_from_the_vacuum_eV": {"r²SCAN+rVV10": {"highest_filled": -6.36, "lowest_empty": -4.73}, "HSE06-D3(BJ)": {"highest_filled": -6.65, "lowest_empty": -4.6}}, "dipole_e_Å": -0.91}, {"state": "the path's start", "is": "a minimum", "energy_eV": 0.0, "lengths_Å": {"Ge54–Cl75": 3.72, "Si51–Cl75": 2.05, "Ge54–Si43": 2.44, "Si51–Si43": 2.39}}, {"state": "intermediate 1", "is": "a minimum", "energy_eV": 1.18, "lengths_Å": {"Ge54–Cl75": 3.39, "Si51–Cl75": 2.06, "Ge54–Si43": 5.31, "Si51–Si43": 2.33}}, {"state": "the saddle", "is": "a saddle", "energy_eV": 1.55, "lengths_Å": {"Ge54–Cl75": 2.47, "Si51–Cl75": 2.22, "Ge54–Si43": 4.84, "Si51–Si43": 2.3}, "angles_deg": {"Si51–Cl75–Ge54": 124, "Si43–Ge54–Cl75": 52}, "bonded_neighbours_Å": {"Si43": "Si51 2.30, Si35 2.36, Si34 2.36", "Si51": "Cl75 2.22, Si43 2.30, Ge44 2.39, Ge56 2.45", "Ge54": "Cl81 2.13, Cl78 2.14, Cl83 2.14, Cl75 2.47", "Cl75": "Si51 2.22, Ge54 2.47"}, "hirshfeld_charges_e": {"Si43": -0.04, "Si51": 0.07, "Ge54": 0.38, "Cl75": 0.0}, "moments_muB": {"cell": 0.0, "Si43": -0.21, "Ge54": 0.16}, "gap_eV": {"r²SCAN+rVV10": 0.17, "HSE06-D3(BJ)": 0.3}, "dipole_e_Å": -0.59}, {"state": "the path's end", "is": "a minimum", "energy_eV": 1.36, "lengths_Å": {"Ge54–Cl75": 2.16, "Si51–Cl75": 2.87, "Ge54–Si43": 4.95, "Si51–Si43": 2.25}, "bonded_neighbours_Å": {"Si43": "Si51 2.25, Si34 2.37, Si35 2.38", "Si51": "Si43 2.25, Ge44 2.35, Ge56 2.45", "Ge54": "Cl81 2.11, Cl78 2.11, Cl83 2.11, Cl75 2.16", "Cl75": "Ge54 2.16"}, "hirshfeld_charges_e": {"Si43": -0.05, "Si51": 0.06, "Ge54": 0.41, "Cl75": -0.03}, "gap_eV": {"r²SCAN+rVV10": 1.01, "HSE06-D3(BJ)": 1.38}, "dipole_e_Å": -0.47}, {"state": "the surface after the step", "is": "a minimum", "lengths_Å": {"Si51–Si43": 2.28}, "bonded_neighbours_Å": {"Si43": "Si51 2.28, Si35 2.32, Si34 2.36", "Si51": "Si43 2.28, Ge44 2.46, Ge56 2.49"}, "hirshfeld_charges_e": {"Si43": 0.07, "Si51": -0.02}, "gap_eV": {"r²SCAN+rVV10": 1.05, "HSE06-D3(BJ)": 1.43}, "band_edges_from_the_vacuum_eV": {"r²SCAN+rVV10": {"highest_filled": -6.29, "lowest_empty": -5.24}, "HSE06-D3(BJ)": {"highest_filled": -6.55, "lowest_empty": -5.12}}, "dipole_e_Å": -0.87}, {"state": "the leaving gas", "is": "a molecule of GeCl₄", "lengths_Å": {"Ge54–Cl75": 2.11}, "bonded_neighbours_Å": {"Ge54": "Cl83 2.11, Cl81 2.11, Cl75 2.11, Cl78 2.11", "Cl75": "Ge54 2.11"}, "hirshfeld_charges_e": {"Ge54": 0.41, "Cl75": -0.1}, "homo_lumo_gap_eV": {"r²SCAN+rVV10": 5.28, "HSE06-D3(BJ)": 6.34}}]}, "structures": {"about": "Positions in Å of the reacting groups and the atoms that hold them, with the vacuum along +z. The minima and saddles are r²SCAN+rVV10's. The slab is periodic in its plane, so two bonded atoms may be printed a cell apart.", "the path's start": "Si34 5.57 8.31 12.73; Si35 2.75 10.98 12.52; Si43 4.22 9.81 14.04; Ge44 6.89 12.55 13.86; Si51 5.10 11.73 15.17; Ge54 3.73 8.77 16.20; Ge56 3.24 13.32 15.10; Cl75 5.76 11.74 17.11; Cl78 5.77 8.48 16.83; Cl81 2.82 10.11 17.61; Cl83 2.84 6.86 16.68", "the saddle": "Si34 5.52 8.35 12.63; Si35 2.78 11.00 12.44; Si43 4.02 9.65 13.92; Ge44 6.86 12.49 13.97; Si51 4.93 11.49 14.95; Ge54 4.44 9.84 18.73; Ge56 3.22 13.24 15.08; Cl75 5.64 11.17 17.03; Cl78 5.84 8.61 19.78; Cl81 3.47 11.19 20.07; Cl83 3.00 8.63 17.71", "the path's end": "Si34 5.52 8.36 12.62; Si35 2.78 11.00 12.46; Si43 3.96 9.57 13.94; Ge44 6.90 12.49 13.99; Si51 4.88 11.49 14.66; Ge54 4.65 10.15 18.81; Ge56 3.21 13.24 15.05; Cl75 5.83 11.22 17.35; Cl78 5.92 8.79 19.81; Cl81 3.86 11.54 20.18; Cl83 3.11 9.11 17.81"}, "notes_on_the_results": {"doubts": ["The layer is crowded, with a Cl of the reacting atom 3.11 Å from another atom's, and the energies include that strain or its relief.", "Ge54–Si43 parted between the path's start and intermediate 1, where no saddle was located, so the saddles given are those of other parts of the step.", "Intermediate 1 lies 1.17 eV above the path's start. No path up to it was converged, so a higher saddle may lie there."]}, "run_times": ["search for the lowest product with the learned potential PET-MAD and D3(BJ), 3 runs (82 to 84 atoms): 128 to 179 s each on 16 vCPUs (AMD EPYC, Intel Xeon).", "relaxations with the learned potential PET-MAD and D3(BJ) (84 atoms): 187 s on 8 vCPUs (AMD EPYC).", "search for the step's paths with the learned potential PET-MAD and D3(BJ) (84 atoms): 4,304 s on 16 vCPUs (AMD EPYC).", "starts for a second search with the learned potential PET-MAD and D3(BJ) (84 atoms): 300 s on 8 vCPUs (AMD EPYC).", "searches for saddles and their ends with a learned potential, and not DFT (84 atoms): 43 s on one shared H100.", "single points on a second search's paths with the learned potential PET-MAD and D3(BJ) (84 atoms): 79 s on 4 vCPUs (AMD EPYC).", "first guesses at the step's saddles with the learned potential PET-MAD and D3(BJ) (84 atoms): 376 s on 16 vCPUs (AMD EPYC).", "relaxations with a learned potential, and not DFT (79 atoms): 11 s on one shared H100.", "checks of the proposed structures with the learned potential PET-MAD and D3(BJ) (84 atoms): 41 s on 8 vCPUs (AMD EPYC).", "single points of a molecule or a capped cluster in HSE06-D3(BJ), ωB97M-V, r²SCAN+rVV10, in a triple-zeta basis, in PySCF, 2 runs (24 atoms): 337 to 361 s each on 16 vCPUs (AMD EPYC, Intel Xeon).", "single points of a molecule or a capped cluster in HSE06-D3(BJ), ωB97M-V, r²SCAN+rVV10, in a triple-zeta basis, in PySCF, 2 runs (5 to 19 atoms): 44 to 138 s each on 8 vCPUs (AMD EPYC, Intel Xeon)."]}